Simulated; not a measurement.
{"formula": "Ca3Ru4Ge4", "space_group": "I-43m", "property": "Bader charges", "method": {"name": "r²SCAN, with Bader's analysis of the density", "program": "our DFT code", "known_error": "In our tests on over 100 crystals, our DFT code's and VASP's mean charges of an element differed by 0.01 e in the median, and by about 0.3 e at most, in perchlorates, where our DFT code's match a calculation with all the electrons."}, "notes": ["A Bader charge is not an oxidation state: in a salt it's usually smaller, and in an alloy it also counts how the atoms share the space.", "Our own script averages the atoms' charges, and gives any maximum of the density on a bond between two like atoms of a non-metal or metalloid to those atoms.", "Electrons between the atoms, as in an electride, count as an atom's unless the density has a maximum there."], "values": {"mean_charges_e": {"Ca": 1.41, "Ru": -0.69, "Ge": -0.37}, "mean_basin_volumes_Å3": {"Ca": 14.4, "Ru": 20.9, "Ge": 22.3}}, "structure": {"cell": {"a": 7.559}, "sites": [["Ca", "6b", 0, 0.5, 0.5], ["Ru", "8c", 0.1317, 0.1317, 0.1317], ["Ge", "8c", 0.314, 0.314, 0.314]], "relaxed_in": "r²SCAN", "starting_structure": "a calculated one, made by putting other elements into a structure from the Materials Project or the Crystallography Open Database and relaxing it with the learned potential PET-OMat"}, "ground_state": {"method": "r²SCAN", "program": "our DFT code", "energy_above_hull_meV_per_atom": 24, "magnetic_order": "none"}, "run_times": {"this_property": ["Our DFT code, r²SCAN single point with Bader charges (11 atoms, 8×8×8 k-mesh): 30 s on 4 vCPUs (AMD EPYC)."]}}